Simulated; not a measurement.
{"formula": "C13H10Ag3As2NO5", "space_group": "P-1", "property": "effective masses", "method": {"name": "r²SCAN+rVV10 without spin–orbit coupling or phonons, as the bare bands' conductivity masses, averaged over each edge's carriers at 300 K", "program": "The DFT code and BoltzTraP2 26.3.1", "known_error": "We have no test on bands as narrow as its holes', whose masses depend strongly on the functional, and whose real carriers often hop as small polarons, while in our tests the electrons' masses of 12 semiconductors were 8% off HSE06's."}, "notes": ["A carrier's mass is the harmonic mean over directions.", "The distance to the next band is the least at one k-point, among the states within 0.1 eV of the edge.", "Values are capped at 50 mₑ. A heavier mass is only rough, and the interpolation's noise can make it far too light.", "Coordinates of k are in the reciprocal axes of the conventional cell.", "The remaining notes are on the crystal's structure and ground state.", "r²SCAN+rVV10 puts Cu's and Ag's filled d levels too high, so such a compound's gap is typically 0.6 to 1.1 eV too narrow, and can close."], "structure": {"cell": {"a": 5.743, "b": 10.853, "c": 12.7, "alpha": 86.5, "beta": 86.09, "gamma": 85.18}, "sites": [["Ag", "2i", 0.1597, 0.2707, 0.1258], ["Ag", "2i", 0.2785, 0.9876, 0.0593], ["Ag", "2i", 0.3146, 0.7172, 0.9697], ["C", "2i", 0.0464, 0.6427, 0.2734], ["C", "2i", 0.0601, 0.5599, 0.663], ["C", "2i", 0.0926, 0.5336, 0.3341], ["C", "2i", 0.1568, 0.3424, 0.7814], ["C", "2i", 0.1555, 0.881, 0.5558], ["C", "2i", 0.2184, 0.8395, 0.4558], ["C", "2i", 0.2303, 0.4431, 0.074], ["C", "2i", 0.2584, 0.5452, 0.7212], ["C", "2i", 0.3094, 0.4354, 0.7802], ["C", "2i", 0.3198, 0.8699, 0.6321], ["C", "2i", 0.3947, 0.2271, 0.489], ["C", "2i", 0.4423, 0.7841, 0.4341], ["C", "2i", 0.4539, 0.1829, 0.3893], ["As", "2i", 0.2161, 0.9252, 0.7683], ["As", "2i", 0.2501, 0.1879, 0.852], ["O", "2i", 0.0659, 0.1022, 0.2076], ["O", "2i", 0.0809, 0.139, 0.9564], ["O", "2i", 0.2141, 0.0873, 0.7489], ["O", "2i", 0.3981, 0.876, 0.862], ["O", "2i", 0.4656, 0.8154, 0.1294], ["N", "2i", 0.2494, 0.545, 0.0438], ["H", "2i", 0.0251, 0.645, 0.6156], ["H", "2i", -0.0204, 0.9211, 0.5748], ["H", "2i", 0.0923, 0.8497, 0.3954], ["H", "2i", 0.1677, 0.7145, 0.2668], ["H", "2i", 0.2487, 0.521, 0.3784], ["H", "2i", 0.2207, 0.2702, 0.5078], ["H", "2i", 0.3759, 0.6186, 0.72], ["H", "2i", 0.3278, 0.1896, 0.3288], ["H", "2i", 0.4654, 0.4226, 0.8243], ["H", "2i", 0.4911, 0.7499, 0.3567]], "relaxed_in": "r²SCAN+rVV10", "starting_structure": "a measured one from the Crystallography Open Database"}, "values": {"electron_mass_mₑ": 1.9, "electron_masses_by_direction_mₑ": {"at 5° from a": 0.92, "at 20° from b": 3.5, "at 20° from the normal to the ab plane": 4.3}, "electron_mass_within_layers_mₑ": 1.5, "electron_density_of_states_mass_mₑ": 1.8, "effective_density_of_conduction_states_at_300_K_per_cm3": 6.1e+19, "conduction_bottom_at": "zone-boundary point k = (0, 0.5, 0)", "distance_to_the_next_conduction_band_eV": 0.19, "hole_mass_mₑ": 5.8, "hole_masses_by_direction_mₑ": {"at 4° from a": 2.4, "at 5° from the normal to the ac plane": 9.7, "normal to the ab plane": "over 50"}, "hole_mass_within_layers_mₑ": 3.9, "hole_density_of_states_mass_mₑ": 5.4, "effective_density_of_valence_states_at_300_K_per_cm3": 3.1e+20, "valence_top_at": "zone-boundary point k = (0, 0.5, 0)", "distance_to_the_next_valence_band_eV": 0.11}, "ground_state": {"method": "r²SCAN+rVV10", "program": "dft", "energy_above_hull_meV_per_atom": 316, "magnetic_order": "none"}, "notes_on_the_results": {"notes": ["Holes, whose edge lies at the zone-boundary point k = (0, 0.5, 0): 2.42 mₑ at 4° from a, 9.73 at 5° from the normal to the ac plane and 950 normal to the ab plane, with a harmonic mean of 5.80. Within the layers the mass runs from 2.42 mₑ at 4° from a to 9.73 at 5° from the normal to the ac plane, with a harmonic mean of 3.87. Their density-of-states mass, with all bands and valleys, is 5.39 mₑ. At the edge's own wavevector, the next band lies 0.24 eV lower. Among the states within 0.1 eV of the edge, that vertical distance falls to about 0.11 eV.", "The remaining notes are on the crystal's structure and ground state.", "Its volume ends 6% smaller than in the measured structure from which it began. The calculation leaves out thermal and zero-point expansion."]}, "run_times": {"this_property": ["r²SCAN+rVV10 single point with band energies, 6 runs (68 atoms, 16 k-points): from 12 s (bands at 1 k-point) to 1.9 min (bands at 320 k-points) on 16 vCPUs, summing to 7.5 min.", "BoltzTraP2, band interpolation and Boltzmann transport (68 atoms, 6 bands, 490 irreducible k-points): 4 s on 4 vCPUs (Intel Xeon).", "Together these used 2.0 vCPU-hours."]}}